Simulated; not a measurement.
{"formula": "Li3PbMnO6", "space_group": "P1", "property": "relaxed structure and formation energy", "method": {"name": "r²SCAN", "program": "dft", "known_error": "On oxides and halides in our tests, it missed measured formation enthalpies by 0.07 eV per atom and volumes by 1% on average. Its competing phases and elements may have used any of our builds. Put on one zero, their energies agreed within 0.13 meV per atom in nine of ten, but about one magnetic run in fifty ended in another state."}, "notes": ["A learned potential took the relaxation's first steps, and DFT finished it. No distortion of lower symmetry was looked for, except any that an order of spins or orbitals brings, so the crystal may be unstable against one.", "The values with spin–orbit coupling rest on a further run, with no atom moved and the spins started along c. All the others leave it out. In our tests on four compounds of Pb, formation energies lay 0.12 eV per atom below measured enthalpies on average without the coupling, and 0.03 below with it.", "The hull is built from a list of measured and predicted phases of these elements, in the same method. Most of those were relaxed by a learned potential and then loosely by DFT, which in a few left the potential's cell as it was.", "In our tests the cohesive energies of 22 transition metals missed by 0.4 eV per atom on average, and a compound carries its elements' errors in proportion.", "Without spin–orbit coupling, which lowers free atoms of Tl, Pb, Bi and Po, the cohesive energy is too high.", "A label such as Li1 counts that element's sites, in the structure's order.", "Our list of phases has no other structure of this formula, so none was compared.", "Its gap is called direct or indirect in the zone of the magnetic cell, which is twice as large as the crystal's primitive cell and folds its bands.", "r²SCAN can choose the wrong magnetic order, or give one to a crystal that really has none."], "caution": "Some of these results are doubtful; see the notes after them.", "structure": {"cell": {"a": 5.127, "b": 5.233, "c": 5.476, "alpha": 63.44, "beta": 62.97, "gamma": 70.06}, "sites": [["Li", "1a", 0, 0, 0], ["Li", "1a", 0.0897, 0.2622, 0.4748], ["Li", "1a", 0.3581, 0.2837, 0.9657], ["Pb", "1a", 0.707, 0.76, 0.7305], ["Mn", "1a", 0.3813, 0.6669, 0.3995], ["O", "1a", 0.0596, 0.9709, 0.3374], ["O", "1a", 0.0928, 0.4373, 0.7375], ["O", "1a", 0.3175, 0.9036, 0.6445], ["O", "1a", 0.3937, 0.4949, 0.1857], ["O", "1a", 0.6352, 0.9163, 0.061], ["O", "1a", 0.6514, 0.4556, 0.5542]], "relaxed_in": "r²SCAN", "before_relaxation": {"source": "a calculated one from the Open Quantum Materials Database", "space_group": "C2", "cell": {"a": 5.236, "b": 9.247, "c": 5.105, "beta": 111.27}, "sites": [["Li", "2a", 0, 0, 0], ["Li", "2a", 0, 0.3629, 0], ["Li", "2b", 0, 0.525, 0.5], ["Pb", "2b", 0, 0.1782, 0.5], ["Mn", "2b", 0, 0.847, 0.5], ["O", "4c", 0.2229, 0.9929, 0.7387], ["O", "4c", 0.2316, 0.8574, 0.2807], ["O", "4c", 0.2372, 0.6985, 0.7352]]}}, "values": {"formation_energy_eV_per_atom": -1.642, "energy_above_hull_meV_per_atom": 153, "cohesive_energy_eV_per_atom": 4.17, "band_gap_eV": 0.7, "gap_is_direct": true, "least_direct_gap_eV": 0.7, "density_g_per_cm3": 5.46, "volume_Å3_per_atom": 10.48, "magnetic_order": "antiferromagnetic", "kind_of_order_is_decided_in_this_method": true, "net_moment_μB_per_formula_unit": 0.0, "formation_energy_with_spin_orbit_eV_per_atom": -1.621, "band_gap_with_spin_orbit_eV": 0.69, "dimensions_of_bonding": 3, "is_polar": true, "nearest_neighbours_Å": {"Mn–O": 1.74, "Li–O": 1.91, "Pb–O": 2.07}, "neighbours": {"Li1": "4 O at 1.91 to 2.17 Å [LiO₄, with angles of 84 to 127°; 1 more O at 2.81 Å]", "Li2": "5 O at 1.92 to 2.05 Å", "Li3": "5 O at 1.98 to 2.25 Å", "Pb": "6 O at 2.07 to 2.35 Å", "Mn": "6 O at 1.74 to 2.06 Å [MnO₆ octahedron, uneven bonds, angles 75 to 106°]", "O1 and O2": "1 Mn at 1.90 to 1.95 Å, 3 Li at 1.94 to 2.25 Å and 1 Pb at 2.12 to 2.20 Å", "O3": "2 Li at 1.92 and 2.03 Å, 1 Mn at 2.06 Å and 1 Pb at 2.07 Å", "O4, O5 and O6": "1 Mn at 1.74 to 1.91 Å, 2 Li at 1.91 to 2.06 Å and 1 Pb at 2.14 to 2.35 Å"}, "shortest_distances_of_other_pairs_Å": {"Li–Li": 2.45, "Li–Mn": 2.78, "Li–Pb": 3.02, "Pb–Mn": 3.07}, "lowest_mixture_of_other_formulas": [{"formula": "Li2MnO3", "space_group": "C2/m", "share_of_atoms": 0.545, "formation_energy_eV_per_atom": -2.255, "structure_is_from": "the Materials Project"}, {"formula": "Li2PbO3", "space_group": "C2/c", "share_of_atoms": 0.273, "formation_energy_eV_per_atom": -1.583, "structure_is_from": "the Materials Project"}, {"formula": "PbO2", "space_group": "P4_2/mnm", "share_of_atoms": 0.136, "formation_energy_eV_per_atom": -0.964, "structure_is_from": "the Materials Project"}, {"formula": "O2", "space_group": "C2/m", "share_of_atoms": 0.045, "formation_energy_eV_per_atom": -0.028, "structure_is_from": "the Materials Project"}], "energy_above_that_mixture_meV_per_atom": 153}, "notes_on_the_results": {"notes": ["The crystal's relaxation began in space group C2 with 11 atoms in the primitive cell, and didn't keep that symmetry.", "Through its 4 O, Li1 shares edges with 2 Li, and corners with 2 Li (Li–O–Li 109 to 135°), 4 Pb and 4 Mn. Through their 5 O, Li2 and Li3 each share edges with 2 Li, 1 Pb and 2 Mn, and corners with 3 Li (Li–O–Li 109 to 135°), 3 Pb and 1 Mn. Through its 6 O, Pb shares edges with 2 Li and 3 Mn, and corners with 10 Li. Through its 6 O, Mn shares edges with 4 Li and 3 Pb, and corners with 6 Li.", "The formation energy is relative to bcc Li, fcc Pb, antiferromagnetic δ-Mn (lower in r²SCAN than its usual form) and O₂ molecules.", "Spin–orbit coupling changes the gap by at most a third, and on average narrows the direct gaps by under a third of the least one, so the bands are taken not to be inverted by it.", "Without a U, the gap in r²SCAN of a compound with moments on an open d shell can be several times too narrow."]}, "run_times": {"relaxation_and_ground_state": ["The learned potential PET-OMat, first guess at the structure, which DFT may not use (11 atoms): 14 s on 4 vCPUs (AMD EPYC).", "r²SCAN single point, 2 runs (11 atoms): 11 s (240 k-points, light settings) and 16 s (100 k-points, spin-polarised) on 4 vCPUs (Intel Xeon).", "r²SCAN single point, 29 runs (spin-polarised): from 10 s (11 atoms, 294 k-points, light settings) to 72 s (22 atoms, 108 k-points, light settings) on 16 vCPUs, summing to 12 min.", "r²SCAN relaxation, 7 runs (spin-polarised): from 19 s (22 atoms, 80 k-points, 2 steps) to 2.8 min (22 atoms, 168 k-points, 19 steps) on 16 vCPUs (Intel Xeon), summing to 7.7 min.", "r²SCAN single point, 17 runs (spin-polarised): from 50 s (22 atoms, 96 k-points, light settings) to 3.6 min (22 atoms, 192 k-points) on 4 vCPUs (Intel Xeon), summing to 30 min.", "r²SCAN relaxation, 2 runs (22 atoms, 90 k-points, spin-polarised): 48 s (5 steps) and 1.7 min (2 steps) on 16 vCPUs (Intel Xeon).", "r²SCAN single point with band energies (22 atoms, 192 k-points, bands at 306 k-points, spin-polarised): 96 s on 16 vCPUs (Intel Xeon).", "r²SCAN single point with band energies, 3 runs (22 atoms, spin-polarised): from 82 s (60 k-points, bands at 15 k-points) to 3.9 min (192 k-points, bands at 38 k-points) on 4 vCPUs (Intel Xeon), summing to 8.2 min.", "r²SCAN+SOC single point with band energies (22 atoms, 60 k-points, bands at 15 k-points): 22 min on 4 vCPUs (Intel Xeon).", "r²SCAN+SOC single point with band energies (22 atoms, 60 k-points, with a search for the band edges over many further k-points): 25 min on 16 vCPUs (Intel Xeon).", "Together these used 17 vCPU-hours."]}}